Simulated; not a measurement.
{"formula": "YVMnGe2", "space_group": "I-4m2", "property": "magnetocrystalline anisotropy and orbital moments", "method": {"name": "r²SCAN with spin–orbit coupling, in the projected form, by second variation, summed by tetrahedra", "program": "dft", "known_error": "On 20 ferromagnetic metals in our tests, given their measured structures and orders, it had the measured easy direction for 16 and the anisotropy constant within a factor of two for 10, but another order can reverse its sign. r²SCAN has no unique form for spins that can tilt. On 60 random magnets with small cells, in the DFT code but with smearing, older PAW data and coarser k-meshes, the spin–orbit part in its multicollinear form, which we trust less, differed from the projected form's by a median of 21%, and had the other sign for 6. In the projected form, second variation came within 10% of self-consistent runs for 56 of the 58 of those that had both."}, "notes": ["In the calculated order, spins are opposed in all of the Mn–V pairs at 2.85 Å and in none of the Mn–Mn pairs at 4.02 Å. The real crystal's pattern can be another.", "The anisotropy is for 0 K, and includes the dipolar energy. We haven't tested the orbital moments against measurements.", "The remaining notes are on the crystal's structure and ground state.", "r²SCAN can give a metal moments that are too large, or that the real one lacks, and can choose the wrong order."], "values": {"anisotropy_constant_MJ_per_m3": 0.41, "anisotropy_energy_meV_per_magnetic_atom": 0.12, "easy_axis": "c", "direction_is_clear_of_the_k_point_error": true, "spin_magnetisation_T": 0.11, "orbital_moments_μB": {"spins along c": {"Y": -0.003, "V": -0.041, "Mn": 0.016}, "spins along a": {"Y": -0.008, "V": -0.034, "Mn": 0.014}}}, "structure": {"cell": {"a": 4.025, "c": 11.103}, "sites": [["Y", "2a", 0, 0, 0], ["V", "2c", 0, 0.5, 0.25], ["Mn", "2d", 0, 0.5, 0.75], ["Ge", "4e", 0, 0, 0.3879]], "relaxed_in": "r²SCAN", "starting_structure": "a calculated one from the Alexandria database"}, "ground_state": {"method": "r²SCAN", "program": "dft", "energy_above_hull_meV_per_atom": 0, "magnetic_order": "ferrimagnetic"}, "notes_on_the_results": {"notes": ["Spin–orbit coupling is added to the collinear state by second variation. In r²SCAN the spin moments within atomic spheres are Y −0.12, V −1.94, Mn 3.40 μB. The magnetic atoms are taken to be those of V and Mn.", "The easy axis is c. Spins at right angles to it, along a, cost 0.116 meV per magnetic atom more, so K = 0.41 MJ/m³, to within about 0.01 from the k-points and how they are summed.", "In meV per magnetic atom, the energy along a less that along c is made of +0.081 from spin–orbit coupling in second variation with smearing, +0.001 from removing the smearing and +0.035 from the dipolar fields between the atoms (without a sample's shape). Half the change in each element's spin–orbit energy is Y +0.013, V +0.030, Mn +0.022, Ge +0.016. That splits what two elements cause together equally between them, and would add up to the first part if second order were exact.", "Orbital moments are means over a site's atoms, projected on orthogonalised (Löwdin) atomic orbitals, in second variation, and positive where parallel to the atom's spin.", "The anisotropy field 2|K|/M would be 9.4 T and the hardness 6.53, but no field, magnetic hardness or energy product is given as a value where μ₀M is under 0.2 T.", "The dipolar part is summed over the spin density of the run without spin–orbit coupling. It leaves out each atom's field on itself, taking an atom to be all the points that lie nearest to it. With touching spheres as the atoms, it would be +0.037 meV per magnetic atom, in place of +0.035.", "In its projected form, r²SCAN sees the spin density only along the direction that is being tested, so a tilt of the spins away from that direction has no exchange field.", "The finest k-mesh has 4,096 points. The directions' energies are summed on it by tetrahedra, which have no smearing but converge more slowly with the k-mesh. The density, the spin and orbital moments and the elements' shares have a Gaussian smearing of 0.1 eV. The PAW data and the cutoff, of 528 eV, are the defaults of the DFT code."]}, "run_times": {"this_property": ["r²SCAN single point (5 atoms, 512 k-points, spin-polarised): 14 s on 4 vCPUs (Intel Xeon).", "NumPy and SciPy, dipolar sum over the spin density: 2 s on 4 vCPUs (Intel Xeon).", "r²SCAN single point with force-theorem magnetic anisotropy, continued from the converged state, 2 runs (5 atoms, 512 k-points, spin-polarised): 30 s and 90 s (4,096-point k-mesh for the non-self-consistent bands) on 4 vCPUs (Intel Xeon).", "Together these used 9.1 vCPU-minutes."]}}